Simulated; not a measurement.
{"formula": "GaSiTe", "space_group": "R-3m", "property": "large polarons", "method": {"name": "r²SCAN+rVV10, by Fröhlich's model and Feynman's solution of it, from the band masses, the Born charges and the vibrations at Γ, with the response to a field in r²SCAN", "program": "dft", "known_error": "In our tests on six simple semiconductors and halides, the electrons' coupling lay within 20% of the value that follows from measurements in five (listed by Devreese, arXiv:cond-mat/0004497) and was half of it in CuCl (whose measured phonon we took from memory), and holes, edges of d or f bands and compounds of Pb, Bi or Po weren't tested."}, "notes": ["Spin–orbit coupling is left out. Where an edge is made of the levels of Te, other than s levels, it can change that carrier's mass severalfold, and the other values change with the mass.", "Masses are in electron masses, at the polar phonons' energy from each band edge, and α is the Fröhlich coupling. The model leaves out short-range forces, which can trap a carrier whatever its α.", "Here k is in the reciprocal vectors of the cell that is given.", "The remaining notes are on the crystal's structure and ground state.", "Without spin–orbit coupling, a narrow gap in r²SCAN+rVV10 of a compound of Sb, Te, Hg or Tl can be too wide as well as too narrow."], "caution": "Some of these results are doubtful; see the notes after them.", "values": {"electron_frohlich_coupling": 0.15, "electron_polaron_binding_meV": 3.7, "electron_polaron_mass_m_e": 0.26, "hole_frohlich_coupling": 0.183, "hole_polaron_binding_meV": 4.5, "hole_polaron_mass_m_e": 0.26, "mean_longitudinal_polar_phonon_meV": 25}, "structure": {"cell": {"a": 3.982, "c": 34.869}, "sites": [["Ga", "6c", 0, 0, 0.2455], ["Si", "6c", 0, 0, 0.177], ["Te", "6c", 0, 0, 0.3841]], "relaxed_in": "r²SCAN+rVV10", "starting_structure": "a calculated one, made by putting other elements into a structure from the Materials Project or the Crystallography Open Database and relaxing it with the learned potential PET-OMat"}, "ground_state": {"method": "r²SCAN+rVV10", "program": "dft", "energy_above_hull_meV_per_atom": 25, "magnetic_order": "none"}, "notes_on_the_results": {"notes": ["ε∞ is 9.37 and ε₀ is 10.7, and 1/ε∞ − 1/ε₀, as a mean over directions, is 0.0125. The longitudinal polar modes that screen most lie at about 24 meV.", "Electrons, at a point near k = (0, 0.43, 0.5): the conductivity mass is 0.25, and α uses ⟨√m⟩² = 0.26. Summed over the polar modes, α is 0.15, and with a mean phonon of 25 meV the length √(ħ/2mω) is 24.3 Å. The polaron is bound by 3.7 meV, and its mass is 0.26.", "Holes, at the zone-boundary point k = (0, 0, 1.5): the conductivity mass is 0.25, and α uses ⟨√m⟩² = 0.34. Summed over the polar modes, α is 0.18, and with a mean phonon of 25 meV the length √(ħ/2mω) is 21.2 Å. The polaron is bound by 4.5 meV, and its mass is 0.26. With the band's anisotropy, the coupling is taken to add to the polaron's mass as α = 0.23 would in a round band. By direction and band, the masses run from about 0.10 to 0.80 or more, so one mass stands for them only roughly.", "With so narrow a calculated gap, ε∞ and a light band's mass can be far off, and the polarons' values with them."]}, "run_times": {"this_property": ["r²SCAN+rVV10 finite-difference Γ-point phonons with their ground state (6 atoms, 169 k-points): 17 s on 16 vCPUs (AMD EPYC).", "r²SCAN DFPT permittivity and Born charges with their ground state (6 atoms, 169 k-points, 675-point k-mesh for the density and further k-points of its own for the field's response): 41 s on 16 vCPUs (AMD EPYC).", "r²SCAN+rVV10 single point with band energies, 3 runs (6 atoms, 169 k-points): from 6 s (bands at 1 k-point) to 27 s (bands at 197 k-points) on 4 vCPUs (Intel Xeon), summing to 40 s.", "Together these used 18 vCPU-minutes."]}}